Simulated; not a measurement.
{"formula": "C26H28N6", "space_group": "P-1", "property": "electric field gradients and quadrupole couplings", "method": {"name": "r²SCAN+rVV10", "program": "dft", "known_error": "In our tests on 74 crystals, 83 quadrupole couplings of various elements lay typically 10% from the measured ones, and within 25% four times in five, though small ones can be far off."}, "notes": ["The gradients are for atoms at rest. Vzz is the tensor's principal value of largest size. A coupling is the size of eQVzz/h, for the isotope's tabulated quadrupole moment Q (Stone, IAEA, INDC(NDS)-0833, 2021). A site's number counts its element's sites in the structure's order.", "Our tests had no ²H, and no ¹⁴N in a molecule. Where water or a CH₃, NH₃ or NH₄ group turns, a measured coupling is an average, and can be far smaller.", "The remaining notes are on the crystal's structure and ground state.", "In a crystal of molecules, the gap in r²SCAN+rVV10 was typically 35 to 45% narrower than by G₀W₀ in our tests."], "structure": {"cell": {"a": 6.16, "b": 9.419, "c": 10.238, "alpha": 77.93, "beta": 90.59, "gamma": 73.23}, "sites": [["C", "2i", 0.0222, 0.0729, 0.1411], ["C", "2i", 0.0195, 0.7458, 0.4174], ["C", "2i", 0.0528, 0.0556, 0.7796], ["C", "2i", 0.0691, 0.9918, 0.5646], ["C", "2i", 0.0788, 0.6886, 0.9963], ["C", "2i", 0.146, 0.3052, 0.9847], ["C", "2i", 0.1782, 0.6211, 0.363], ["C", "2i", 0.2342, 0.3975, 0.2944], ["C", "2i", 0.2527, 0.0578, 0.1288], ["C", "2i", 0.3159, 0.1755, 0.0491], ["C", "2i", 0.404, 0.617, 0.3457], ["C", "2i", 0.4607, 0.3844, 0.2734], ["C", "2i", 0.4526, 0.5029, 0.6996], ["H", "2i", -0.0052, 0.153, 0.8262], ["H", "2i", 0.06, 0.7204, 0.5255], ["H", "2i", 0.0898, 0.8796, 0.6288], ["H", "2i", 0.1557, 0.2591, 0.5972], ["H", "2i", 0.1601, 0.3117, 0.2741], ["H", "2i", 0.1864, 0.3994, 0.9201], ["H", "2i", 0.2164, 0.5895, 0.0454], ["H", "2i", 0.2419, -0.0029, 0.5414], ["H", "2i", 0.2403, 0.0219, 0.7866], ["H", "2i", 0.2752, 0.5082, 0.71], ["H", "2i", 0.3782, 0.9539, 0.181], ["H", "2i", 0.494, 0.1677, 0.0385], ["H", "2i", 0.4645, 0.7064, 0.3699], ["H", "2i", 0.4353, 0.7097, 0.7653], ["N", "2i", 0.0416, 0.8958, 0.3594], ["N", "2i", 0.0943, 0.5128, 0.3374], ["N", "2i", 0.1412, 0.8018, 0.9199]], "relaxed_in": "r²SCAN+rVV10", "starting_structure": "a measured one from the Crystallography Open Database"}, "values": {"sites": {"C1": {"Vzz_1e21_V_per_m2": 3.0, "asymmetry": 0.45}, "C2": {"Vzz_1e21_V_per_m2": 1.92, "asymmetry": 0.52}, "C3": {"Vzz_1e21_V_per_m2": 1.95, "asymmetry": 0.66}, "C4": {"Vzz_1e21_V_per_m2": 2.02, "asymmetry": 0.35}, "C5": {"Vzz_1e21_V_per_m2": 3.02, "asymmetry": 0.58}, "C6": {"Vzz_1e21_V_per_m2": 2.92, "asymmetry": 0.13}, "C7": {"Vzz_1e21_V_per_m2": 2.92, "asymmetry": 0.45}, "C8": {"Vzz_1e21_V_per_m2": 2.9, "asymmetry": 0.53}, "C9": {"Vzz_1e21_V_per_m2": 2.87, "asymmetry": 0.15}, "C10": {"Vzz_1e21_V_per_m2": 3.98, "asymmetry": 0.07}, "C11": {"Vzz_1e21_V_per_m2": 2.88, "asymmetry": 0.12}, "C12": {"Vzz_1e21_V_per_m2": 3.02, "asymmetry": 0.04}, "C13": {"Vzz_1e21_V_per_m2": 3.9, "asymmetry": 0.01}, "H1": {"Vzz_1e21_V_per_m2": 2.67, "asymmetry": 0.06, "isotope": "2H", "quadrupole_coupling_size_MHz": 0.185, "highest_NQR_line_MHz": 0.141}, "H2": {"Vzz_1e21_V_per_m2": 2.74, "asymmetry": 0.05, "isotope": "2H", "quadrupole_coupling_size_MHz": 0.19, "highest_NQR_line_MHz": 0.144}, "H3": {"Vzz_1e21_V_per_m2": 2.71, "asymmetry": 0.07, "isotope": "2H", "quadrupole_coupling_size_MHz": 0.187, "highest_NQR_line_MHz": 0.144}, "H4": {"Vzz_1e21_V_per_m2": 2.57, "asymmetry": 0.05, "isotope": "2H", "quadrupole_coupling_size_MHz": 0.178, "highest_NQR_line_MHz": 0.135}, "H5": {"Vzz_1e21_V_per_m2": 2.79, "asymmetry": 0.07, "isotope": "2H", "quadrupole_coupling_size_MHz": 0.193, "highest_NQR_line_MHz": 0.148}, "H6": {"Vzz_1e21_V_per_m2": 2.91, "asymmetry": 0.06, "isotope": "2H", "quadrupole_coupling_size_MHz": 0.201, "highest_NQR_line_MHz": 0.154}, "H7": {"Vzz_1e21_V_per_m2": 2.78, "asymmetry": 0.07, "isotope": "2H", "quadrupole_coupling_size_MHz": 0.192, "highest_NQR_line_MHz": 0.147}, "H8": {"Vzz_1e21_V_per_m2": 2.54, "asymmetry": 0.04, "isotope": "2H", "quadrupole_coupling_size_MHz": 0.176, "highest_NQR_line_MHz": 0.134}, "H9": {"Vzz_1e21_V_per_m2": 2.58, "asymmetry": 0.05, "isotope": "2H", "quadrupole_coupling_size_MHz": 0.178, "highest_NQR_line_MHz": 0.136}, "H10": {"Vzz_1e21_V_per_m2": 2.69, "asymmetry": 0.04, "isotope": "2H", "quadrupole_coupling_size_MHz": 0.186, "highest_NQR_line_MHz": 0.141}, "H11": {"Vzz_1e21_V_per_m2": 2.88, "asymmetry": 0.06, "isotope": "2H", "quadrupole_coupling_size_MHz": 0.199, "highest_NQR_line_MHz": 0.152}, "H12": {"Vzz_1e21_V_per_m2": 2.66, "asymmetry": 0.05, "isotope": "2H", "quadrupole_coupling_size_MHz": 0.184, "highest_NQR_line_MHz": 0.141}, "H13": {"Vzz_1e21_V_per_m2": 2.89, "asymmetry": 0.05, "isotope": "2H", "quadrupole_coupling_size_MHz": 0.199, "highest_NQR_line_MHz": 0.152}, "H14": {"Vzz_1e21_V_per_m2": 2.79, "asymmetry": 0.06, "isotope": "2H", "quadrupole_coupling_size_MHz": 0.193, "highest_NQR_line_MHz": 0.148}, "N1": {"Vzz_1e21_V_per_m2": -11.5, "asymmetry": 0.02, "Vzz_axis": "along a", "isotope": "14N", "quadrupole_coupling_size_MHz": 5.68, "highest_NQR_line_MHz": 4.28}, "N2": {"Vzz_1e21_V_per_m2": -9.65, "asymmetry": 0.29, "Vzz_axis": "at 58° to its shortest bond (to C)", "isotope": "14N", "quadrupole_coupling_size_MHz": 4.77, "highest_NQR_line_MHz": 3.93}, "N3": {"Vzz_1e21_V_per_m2": -9.65, "asymmetry": 0.31, "Vzz_axis": "at 58° to its shortest bond (to C)", "isotope": "14N", "quadrupole_coupling_size_MHz": 4.77, "highest_NQR_line_MHz": 3.94}}}, "ground_state": {"method": "r²SCAN+rVV10", "program": "dft", "energy_above_hull_meV_per_atom": 194, "magnetic_order": "none"}, "notes_on_the_results": {"notes": ["By Löwdin's projections, N1's p orbital along the axis of Vzz holds 1.69 electrons, and the two across it 1.12 each on average; N2's p orbital along the axis of Vzz holds 1.62 electrons, and the two across it 1.15 each on average; N3's p orbital along the axis of Vzz holds 1.61 electrons, and the two across it 1.15 each on average. These counts move charge from anions to cations, so they compare only between sites with like neighbours, and to about 0.03 electron. In our tests such counts followed large changes of a gradient, but not always those of about 10%.", "The remaining notes are on the crystal's structure and ground state.", "Its volume ends 7% smaller than in the measured structure from which it began. The calculation leaves out thermal and zero-point expansion."]}, "run_times": {"this_property": ["r²SCAN+rVV10 single point with electric field gradients (60 atoms, 72 k-points): 26 s on 16 vCPUs (AMD EPYC).", "r²SCAN+rVV10 single point (60 atoms, 72 k-points): 26 s on 16 vCPUs (AMD EPYC).", "Together these used 14 vCPU-minutes."]}}